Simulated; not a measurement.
{"material": "ScNi₂ on ZnO(000-1)", "family": "contacts to zinc oxide and gallium oxide", "design": {"semiconductor": "ZnO", "face": "(000-1)", "contact": "ScNi2"}, "name": "ScNi₂ on ZnO(000-1)", "semiconductor": "ZnO", "semiconductor_face": "(000-1)", "contact": "ScNi2", "contact_structure": "relaxed from COD 1522484", "contact_space_group": "Fd-3m", "spin": "none, so any magnetic order is left out", "terminating_element": null, "segregated_element": null, "method": "Periodic cells of alternating semiconductor and contact, each with two interfaces and its own orientation of the contact, which takes the strain. The learned potential PET-MAD chose each cell's endings and arrangement. Our DFT code then relaxed all but the semiconductor's middle in r²SCAN (PAW, 480 eV). A barrier joins r²SCAN's Fermi level to the bulk's HSE06 band edges through the electrostatic potential in that middle, with spin–orbit coupling in the valence edge. It is the named face's, and the interface energy is the mean of that face's and the opposite one's. The interface energy is against the bulk semiconductor and the strained contact, whose strain energy is the learned potential's, at the chemical potentials given, which are in the middle of any range that is left free, and against the pure element for any added atoms. That with no reservoir has each cell at the potentials that favour it least, of those that the two crystals allow. A relaxation has settled once its forces are under 0.12 eV/Å and the next step promises under 0.03 eV, or once they are under 0.35 eV/Å and two steps have gained under 0.03 eV.", "check_against_measurements": {"summary": "This method failed its comparison with measurements on such contacts. Against published electron barriers of 28 contacts on ZnO and β-Ga₂O₃, it was 0.57 eV off (root mean square), and 0.28 eV too low on average. The difference between two contacts was 0.75 eV off, which is worse than the 0.25 eV of predicting none, as it makes barriers vary with the metal far more than measured ones do. Compounds and interface energies are unchecked. That comparison came before the search was made to favour stoichiometric faces, and a rerun of most of its cases was still worse than predicting none. The calculated gaps of ZnO and β-Ga₂O₃ are only 2.50 and 4.19 eV, against a measured 3.35 (as quoted in Allen's thesis, University of Canterbury, 2008) and 4.88 (as quoted by Mock et al., Physical Review B 96, 245205, 2017), so hole barriers are probably too low. So these values are this method's, and aren't known to be a real contact's.", "properties": {}}, "notes": ["on this polar face the barrier is rough, as the potential's slope in the semiconductor's middle is followed in a straight line to the face", "every interface is clean and at 0 K; the search lets the outer 3 to 4 Å of each crystal mix, which for a reactive metal can take up most or all of the contact, as that may be only 11 Å thick", "the search is short and can miss the lowest arrangement, and the barriers have no image lowering or band bending", "the k-mesh is shifted to leave out the zone's centre, so states at a band's very edge aren't sampled; a negative barrier means that the Fermi level lies in the band, and its size is rough", "VASP supplied the band edges' small steps from the k-mesh to the true extrema, and the spin–orbit shift", "in choosing the cells, any more or less O than a stoichiometric face has was priced at whichever end of the semiconductor's range of chemical potentials favours it least", "the search could add or remove outer atoms, so the element that meets the contact needn't be the one that usually ends this face"], "caution": "Some of these results are doubtful; see the notes after them.", "electron_barrier_eV": -0.15, "hole_barrier_eV": 2.65, "hse06_band_gap_eV": 2.5, "interface_energy_J_per_m2": -2.75, "interface_energy_with_no_reservoir_J_per_m2": -0.7, "values_are": "means over the cells", "cells_without_a_result": 0, "barrier_standard_error_eV": 0.27, "barrier_standard_error_is": "from the 0.27 eV by which such a contact's cells usually scatter", "chemical_potentials_against_the_elements_eV": {"Zn": -1.64, "O": -1.64, "Sc": -0.75, "Ni": -0.38}, "cells": [{"contact_face": "(111)", "contact_strains_percent": [2.2, 2.2], "area_angstrom2": 63.6, "formula": "Ni35O63Sc24Zn56", "electron_barrier_eV": -0.15, "hole_barrier_eV": 2.65, "interface_energy_J_per_m2": -2.75, "rough_electron_barrier_at_the_opposite_face_eV": -0.17, "depth_of_the_deepest_atom_whose_bonding_differs_from_the_bulks_angstrom": 5.2, "k_mesh": [4, 4, 1], "largest_force_eV_per_angstrom": 0.106, "relaxation_settled": true, "thickest_mixed_layer_angstrom": 1.6, "contact_atoms": 59, "contact_atoms_over_3.6_angstrom_from_the_semiconductors": 27, "structure_from_the_learned_potential": {"lattice_angstrom": [[6.478, 5.61, 0.0], [-8.097, 2.805, 0.0], [-3.408, 0.618, 35.7]], "species": ["Ni", "Ni", "Ni", "Ni", "Ni", "Ni", "Ni", "Ni", "Ni", "Sc", "Ni", "Sc", "Ni", "Sc", "Sc", "O", "O", "O", "Sc", "O", "O", "O", "O", "Sc", "Sc", "Zn", "O", "Zn", "Zn", "O", "Zn", "O", "O", "O", "O", "O", "Zn", "Zn", "Zn", "Zn", "Zn", "Zn", "Zn", "Zn", "Zn", "Zn", "O", "O", "O", "O", "O", "O", "O", "Zn", "Zn", "Zn", "Zn", "Zn", "Zn", "Zn", "O", "O", "O", "O", "O", "O", "O", "Zn", "Zn", "Zn", "Zn", "Zn", "Zn", "Zn", "O", "O", "O", "O", "O", "O", "O", "Zn", "Zn", "Zn", "Zn", "Zn", "Zn", "Zn", "O", "O", "O", "O", "O", "O", "O", "Zn", "Zn", "Zn", "Zn", "Zn", "Zn", "Zn", "O", "O", "O", "O", "O", "O", "O", "Zn", "Zn", "Zn", "Zn", "Zn", "Zn", "Zn", "O", "O", "O", "O", "O", "O", "O", "Zn", "Zn", "Zn", "Zn", "Zn", "O", "O", "O", "O", "O", "O", "Sc", "Sc", "Sc", "Zn", "Sc", "Sc", "Zn", "O", "Ni", "Ni", "Ni", "Ni", "Ni", "Ni", "Ni", "Ni", "Ni", "Sc", "Sc", "Sc", "Ni", "Ni", "Ni", "Sc", "Sc", "Sc", "Ni", "Ni", "Ni", "Ni", "Ni", "Ni", "Ni", "Ni", "Ni", "Sc", "Sc", "Sc", "Ni", "Ni", "Ni", "Sc", "Sc", "Sc"], "cartesian_positions_angstrom": [[-0.897, 1.515, -13.726], [-2.602, 3.519, -13.65], [2.357, 4.438, -13.689], [0.737, 6.387, -13.694], [-3.303, 1.153, -13.7], [-1.798, 5.888, -13.814], [1.46, 2.008, -13.668], [-7.408, 2.576, -13.661], [-4.238, 5.32, -13.595], [4.509, 4.811, -11.931], [2.065, 5.829, -11.862], [-4.578, 3.064, -11.686], [-2.63, 5.113, -11.854], [-1.476, 2.62, -11.51], [1.955, 3.106, -11.364], [-1.926, 6.676, -10.948], [1.247, 6.999, -10.553], [-1.457, 0.792, -10.577], [-0.228, 5.53, -10.744], [0.112, 3.445, -10.591], [-3.057, 2.983, -10.216], [3.032, 4.566, -10.395], [-5.887, 4.113, -10.471], [0.49, 0.126, -10.664], [-3.35, 0.986, -9.615], [3.36, 3.824, -8.226], [-0.204, 5.419, -8.759], [-3.016, 3.731, -8.276], [0.08, 3.543, -8.402], [-7.595, 2.761, -8.725], [-5.991, 3.829, -8.384], [-4.624, 2.707, -7.633], [-3.166, 5.601, -7.665], [3.075, 5.708, -7.732], [-1.476, 2.644, -7.629], [1.746, 2.815, -7.681], [-1.416, 6.624, -7.664], [-0.981, 0.724, -7.555], [1.144, 6.423, -7.467], [-4.841, 2.833, -5.56], [-3.272, 5.595, -5.581], [-1.595, 2.828, -5.561], [-0.037, 5.654, -5.532], [-0.008, -0.085, -5.537], [1.6, 2.795, -5.613], [3.271, 5.619, -5.541], [-6.479, 3.732, -4.963], [3.219, 3.744, -4.995], [-3.22, 3.742, -4.965], [-1.686, 6.484, -4.842], [-1.632, 0.968, -4.894], [0.017, 3.763, -4.956], [1.673, 6.572, -4.904], [-6.478, 3.74, -2.929], [3.239, 3.74, -2.929], [-3.239, 3.74, -2.929], [-1.619, 6.545, -2.929], [-1.619, 0.935, -2.929], [0.0, 3.74, -2.929], [1.619, 6.545, -2.929], [-4.858, 2.805, -2.296], [-3.239, 5.61, -2.296], [-1.619, 2.805, -2.296], [0.0, 5.61, -2.296], [0.0, 0.0, -2.296], [1.619, 2.805, -2.296], [3.239, 5.61, -2.296], [-4.858, 2.805, -0.316], [-3.239, 5.61, -0.316], [-1.619, 2.805, -0.316], [0.0, 5.61, -0.316], [0.0, 0.0, -0.316], [1.619, 2.805, -0.316], [3.239, 5.61, -0.316], [-6.478, 3.74, 0.316], [3.239, 3.74, 0.316], [-3.239, 3.74, 0.316], [-1.619, 6.545, 0.316], [-1.619, 0.935, 0.316], [0.0, 3.74, 0.316], [1.619, 6.545, 0.316], [-6.478, 3.74, 2.296], [3.239, 3.74, 2.296], [-3.239, 3.74, 2.296], [-1.619, 6.545, 2.296], [-1.619, 0.935, 2.296], [0.0, 3.74, 2.296], [1.619, 6.545, 2.296], [-4.858, 2.805, 2.929], [-3.239, 5.61, 2.929], [-1.619, 2.805, 2.929], [0.0, 5.61, 2.929], [0.0, 0.0, 2.929], [1.619, 2.805, 2.929], [3.239, 5.61, 2.929], [-4.801, 2.799, 4.902], [-3.231, 5.607, 4.938], [-1.638, 2.808, 4.896], [-0.015, 5.634, 4.893], [-0.01, -0.016, 4.892], [1.613, 2.797, 4.884], [3.203, 5.59, 4.887], [-6.458, 3.715, 5.459], [3.221, 3.736, 5.55], [-3.219, 3.744, 5.624], [-1.608, 6.554, 5.601], [-1.648, 0.92, 5.483], [-0.005, 3.754, 5.493], [1.607, 6.542, 5.584], [-1.71, 0.887, 7.42], [3.089, 3.717, 7.503], [-6.39, 3.689, 7.387], [1.568, 6.52, 7.54], [-1.566, 6.629, 7.582], [-3.118, 3.722, 7.63], [-0.03, 3.722, 7.432], [-3.246, 5.691, 8.072], [1.537, 2.708, 8.125], [-1.527, 2.696, 8.205], [-0.009, 0.112, 8.139], [-0.02, 5.535, 8.273], [3.199, 5.6, 8.23], [-4.825, 2.8, 8.168], [0.066, 1.692, 9.35], [-3.571, 6.254, 9.838], [0.183, 5.056, 10.16], [3.048, 6.208, 10.108], [-4.807, 2.73, 10.111], [0.306, 3.068, 10.751], [-4.104, 4.498, 10.766], [3.012, 4.293, 10.932], [-6.703, 3.451, 10.895], [4.696, 6.418, 11.234], [-2.388, 6.599, 11.392], [2.22, 2.479, 11.45], [-2.759, 4.78, 12.233], [-0.626, 2.028, 12.211], [2.346, 7.587, 12.408], [4.188, 4.923, 12.529], [-0.701, 7.48, 11.971], [1.039, 5.328, 12.436], [-1.543, 3.503, 13.108], [-4.784, 5.145, 14.152], [2.421, 6.339, 14.35], [-3.255, 3.145, 14.335], [1.727, 4.048, 14.302], [4.74, 6.786, 14.52], [-0.057, 6.153, 14.401], [0.965, 1.753, 14.262], [-1.652, 7.971, 14.303], [-2.495, 5.814, 14.529], [-0.786, 3.711, 15.058], [4.006, 4.594, 15.758], [0.875, 8.355, 15.399], [-3.569, 4.594, 16.24], [6.292, 6.537, 16.247], [1.316, 5.458, 16.259], [3.524, 7.504, 16.716], [-1.276, 6.45, 16.754], [1.795, 2.711, 16.692], [-3.783, 6.001, 18.174], [-0.548, 2.269, 18.195], [1.08, 6.94, 18.165], [-2.177, 4.144, 18.196], [-0.528, 8.814, 18.188], [2.691, 5.068, 18.18], [-4.593, 3.668, 18.182], [5.137, 5.556, 18.146], [0.252, 4.588, 18.227], [3.492, 7.447, 19.651], [-1.426, 6.447, 19.683], [1.939, 2.699, 19.652], [4.072, 4.625, 20.087], [-0.851, 3.633, 20.13], [0.819, 8.365, 20.106], [-3.521, 4.59, 21.061], [6.193, 6.458, 20.714], [1.312, 5.497, 20.616]]}, "structure_relaxed_in_r2scan": {"lattice_angstrom": [[6.478, 5.61, 0.0], [-8.097, 2.805, 0.0], [-3.416, 0.611, 35.708]], "species": ["Ni", "Ni", "Ni", "Ni", "Ni", "Ni", "Ni", "Ni", "Ni", "Sc", "Ni", "Sc", "Ni", "Sc", "Sc", "O", "O", "O", "Sc", "O", "O", "O", "O", "Sc", "Sc", "Zn", "O", "Zn", "Zn", "O", "Zn", "O", "O", "O", "O", "O", "Zn", "Zn", "Zn", "Zn", "Zn", "Zn", "Zn", "Zn", "Zn", "Zn", "O", "O", "O", "O", "O", "O", "O", "Zn", "Zn", "Zn", "Zn", "Zn", "Zn", "Zn", "O", "O", "O", "O", "O", "O", "O", "Zn", "Zn", "Zn", "Zn", "Zn", "Zn", "Zn", "O", "O", "O", "O", "O", "O", "O", "Zn", "Zn", "Zn", "Zn", "Zn", "Zn", "Zn", "O", "O", "O", "O", "O", "O", "O", "Zn", "Zn", "Zn", "Zn", "Zn", "Zn", "Zn", "O", "O", "O", "O", "O", "O", "O", "Zn", "Zn", "Zn", "Zn", "Zn", "Zn", "Zn", "O", "O", "O", "O", "O", "O", "O", "Zn", "Zn", "Zn", "Zn", "Zn", "O", "O", "O", "O", "O", "O", "Sc", "Sc", "Sc", "Zn", "Sc", "Sc", "Zn", "O", "Ni", "Ni", "Ni", "Ni", "Ni", "Ni", "Ni", "Ni", "Ni", "Sc", "Sc", "Sc", "Ni", "Ni", "Ni", "Sc", "Sc", "Sc", "Ni", "Ni", "Ni", "Ni", "Ni", "Ni", "Ni", "Ni", "Ni", "Sc", "Sc", "Sc", "Ni", "Ni", "Ni", "Sc", "Sc", "Sc"], "cartesian_positions_angstrom": [[-0.872, 1.532, -13.751], [-2.607, 3.513, -13.672], [2.393, 4.435, -13.734], [0.748, 6.366, -13.78], [-3.29, 1.15, -13.744], [-1.764, 5.864, -13.821], [1.492, 2.006, -13.684], [-7.396, 2.583, -13.722], [-4.204, 5.332, -13.638], [4.497, 4.78, -11.91], [2.032, 5.838, -11.951], [-4.587, 3.063, -11.67], [-2.644, 5.094, -11.865], [-1.48, 2.628, -11.514], [1.947, 3.112, -11.37], [-1.93, 6.687, -10.975], [1.248, 6.968, -10.596], [-1.474, 0.783, -10.603], [-0.247, 5.525, -10.788], [0.112, 3.419, -10.577], [-3.068, 2.945, -10.205], [3.101, 4.459, -10.302], [-5.88, 4.117, -10.473], [0.475, 0.131, -10.662], [-3.365, 0.943, -9.664], [3.385, 3.829, -8.282], [-0.235, 5.425, -8.824], [-3.017, 3.703, -8.268], [0.087, 3.57, -8.39], [-7.607, 2.781, -8.732], [-6.013, 3.845, -8.374], [-4.645, 2.719, -7.627], [-3.173, 5.576, -7.677], [3.131, 5.743, -7.757], [-1.458, 2.654, -7.621], [1.762, 2.84, -7.687], [-1.428, 6.64, -7.691], [-1.078, 0.691, -7.536], [1.132, 6.406, -7.5], [-4.837, 2.821, -5.562], [-3.259, 5.609, -5.6], [-1.587, 2.834, -5.562], [-0.022, 5.643, -5.571], [-0.023, -0.066, -5.528], [1.607, 2.806, -5.622], [3.266, 5.63, -5.553], [-6.478, 3.74, -4.956], [3.228, 3.749, -4.983], [-3.22, 3.755, -4.957], [-1.669, 6.494, -4.837], [-1.65, 0.99, -4.864], [0.025, 3.759, -4.927], [1.69, 6.582, -4.872], [-6.478, 3.74, -2.929], [3.239, 3.74, -2.929], [-3.239, 3.74, -2.929], [-1.619, 6.545, -2.929], [-1.619, 0.935, -2.929], [0.0, 3.74, -2.929], [1.619, 6.545, -2.929], [-4.858, 2.805, -2.296], [-3.239, 5.61, -2.296], [-1.619, 2.805, -2.296], [0.0, 5.61, -2.296], [0.0, 0.0, -2.296], [1.619, 2.805, -2.296], [3.239, 5.61, -2.296], [-4.858, 2.805, -0.316], [-3.239, 5.61, -0.316], [-1.619, 2.805, -0.316], [0.0, 5.61, -0.316], [0.0, 0.0, -0.316], [1.619, 2.805, -0.316], [3.239, 5.61, -0.316], [-6.478, 3.74, 0.316], [3.239, 3.74, 0.316], [-3.239, 3.74, 0.316], [-1.619, 6.545, 0.316], [-1.619, 0.935, 0.316], [0.0, 3.74, 0.316], [1.619, 6.545, 0.316], [-6.478, 3.74, 2.296], [3.239, 3.74, 2.296], [-3.239, 3.74, 2.296], [-1.619, 6.545, 2.296], [-1.619, 0.935, 2.296], [0.0, 3.74, 2.296], [1.619, 6.545, 2.296], [-4.858, 2.805, 2.929], [-3.239, 5.61, 2.929], [-1.619, 2.805, 2.929], [0.0, 5.61, 2.929], [0.0, 0.0, 2.929], [1.619, 2.805, 2.929], [3.239, 5.61, 2.929], [-4.8, 2.799, 4.906], [-3.229, 5.612, 4.945], [-1.635, 2.812, 4.902], [-0.014, 5.634, 4.899], [-0.01, -0.015, 4.898], [1.613, 2.801, 4.889], [3.202, 5.594, 4.892], [-6.458, 3.717, 5.449], [3.222, 3.739, 5.549], [-3.219, 3.748, 5.621], [-1.608, 6.555, 5.606], [-1.647, 0.922, 5.478], [-0.004, 3.755, 5.495], [1.606, 6.542, 5.584], [-1.717, 0.892, 7.425], [3.089, 3.724, 7.512], [-6.386, 3.697, 7.385], [1.572, 6.526, 7.554], [-1.562, 6.634, 7.601], [-3.12, 3.726, 7.64], [-0.026, 3.728, 7.447], [-3.247, 5.697, 8.082], [1.539, 2.707, 8.119], [-1.528, 2.702, 8.193], [-0.005, 0.126, 8.122], [-0.019, 5.538, 8.288], [3.202, 5.602, 8.227], [-4.823, 2.81, 8.157], [0.069, 1.671, 9.379], [-3.576, 6.226, 9.856], [0.2, 5.06, 10.187], [3.016, 6.228, 10.122], [-4.823, 2.725, 10.115], [0.298, 3.074, 10.755], [-4.117, 4.492, 10.787], [3.005, 4.288, 10.904], [-6.728, 3.461, 10.858], [4.71, 6.426, 11.18], [-2.408, 6.596, 11.402], [2.21, 2.483, 11.455], [-2.792, 4.784, 12.295], [-0.639, 2.023, 12.22], [2.279, 7.578, 12.429], [4.185, 4.955, 12.499], [-0.704, 7.479, 11.949], [1.025, 5.318, 12.466], [-1.459, 3.581, 13.066], [-4.771, 5.14, 14.171], [2.435, 6.299, 14.335], [-3.289, 3.08, 14.361], [1.751, 4.012, 14.297], [4.741, 6.78, 14.521], [-0.062, 6.185, 14.403], [0.966, 1.763, 14.263], [-1.649, 7.984, 14.268], [-2.49, 5.849, 14.552], [-0.799, 3.723, 15.023], [4.019, 4.601, 15.758], [0.881, 8.359, 15.376], [-3.539, 4.586, 16.226], [6.298, 6.501, 16.226], [1.317, 5.439, 16.243], [3.544, 7.515, 16.728], [-1.249, 6.428, 16.758], [1.773, 2.712, 16.71], [-3.788, 5.985, 18.163], [-0.542, 2.256, 18.195], [1.091, 6.942, 18.145], [-2.175, 4.136, 18.208], [-0.533, 8.797, 18.177], [2.683, 5.066, 18.163], [-4.589, 3.673, 18.166], [5.148, 5.555, 18.147], [0.252, 4.579, 18.225], [3.497, 7.415, 19.633], [-1.432, 6.437, 19.648], [1.974, 2.695, 19.642], [4.053, 4.636, 20.07], [-0.833, 3.609, 20.124], [0.829, 8.363, 20.102], [-3.501, 4.568, 21.017], [6.208, 6.469, 20.708], [1.324, 5.514, 20.607]]}}], "notes_on_the_results": {"notes": ["in cell 1 the two interfaces together hold much more O than the semiconductor's formula gives, as the search could add and remove atoms; a real contact with less O to draw on could have another barrier", "at electron barriers under 0.37 eV the Fermi level is inside r²SCAN's own conduction band, whose electrons may hold the barrier up", "in its cell the two crystals have mixed, so the interface isn't abrupt: the barrier there is that of the mixed layer found, and not of the contact's own crystal and face, and the interface energy includes the heat of that reaction, as far as this thin cell and short search let it go", "the search could add or remove atoms at the chemical potentials given, as if from a reservoir, and the interface energy includes what that gained; had the two crystals been their only source, with pure elements left over, the same cells would give −0.70 J/m², or less if those elements reacted in turn"]}, "run_times": ["structure search with the learned potential PET-MAD (178 atoms): 752 s on 16 vCPUs (Intel Xeon).", "r²SCAN relaxation in our DFT code (178 atoms): 538 s on 16 vCPUs (Intel Xeon).", "r²SCAN single point in our DFT code (178 atoms): 772 s on 16 vCPUs (AMD EPYC)."]}